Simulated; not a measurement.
{"material": "A free film of polar orthorhombic (Pca2₁) HfO2 with (111) faces, 6 layers of cations thick, in a 1×2 cell, at its crystal's own lattice, with 2 × (OH⁻ added on the polarisation's positive face and H⁺ added on its negative one) in the cell", "series": ["A free film of a compound in the phase polar orthorhombic (Pca2₁) with (111) faces, 6 layers of cations thick, in a 1×2 cell, at its crystal's own lattice, with 2 × (OH⁻ added on the polarisation's positive face and H⁺ added on its negative one) in the cell. What changes is the compound."], "method": "Plane-wave PAW DFT in VASP 6.6.1, with static nuclei and a 600 eV cutoff, on a neutral periodic film of Hf48O98H4 with 14 Å of vacuum and a dipole correction. It was cut from the crystal's r²SCAN+rVV10 structure (indexed on a cell of 5.225, 5.015 and 5.038 Å at 90.0°, 90.0° and 90.0°), with a face of 7.108 × 14.484 Å at 60.8°. Energies are on a 1×1 k-mesh that is shifted off Γ. Levels are on a 2×1 one with Γ, which can miss a band's edge, and so are HSE06's energies, as differences from r²SCAN+rVV10's. One-shot HSE06 is HSE06's energy and levels on r²SCAN+rVV10's orbitals, without self-consistency. There is no vibrational energy, substrate or electrode. The learned potential PET-MAD, with an electrostatic term of ours, relaxed 942 arrangements of a face on 1 cut of the crystal, with the inside held, and then 48 whole films. With its steps, r²SCAN+rVV10 relaxed 4 structures, and this is the lowest that keeps the phase. The others ended +0.04, +0.06 and +0.37 eV from it. No larger cell was searched, and no other phase unless the film fell into it. Its cations were cut only as they can be in the face's smallest cell. Every atom was free, with no symmetry. The other functionals' values are single points on that structure and on its crystal's. By our own marks, a film keeps its phase if at most a twentieth of its middle layers' bonds break, as few are new, and as vectors they lie within 0.35 Å of the crystal's on average. A bond that moves by over 1.2 Å counts as broken.", "known_errors": ["We have no measured energy for this sort of ending.", "The crystals' ionisation energies in HSE06, one-shot or self-consistent, against 9 from photoemission on oxides and GaN: 7% off on average (our mark is 10%), and 3 are too large in size; the changes between them are 71% off (mark 50%), and 24 of 27 go the right way. This missed our marks.", "A search with twice the effort, from another seed, found a lower form, by over 0.02 J/m², in 3 of 34 films with an ending or moved ions that keep their phase. The largest gain was 0.09 J/m², or 8% of their mean surface energy.", "The records give the forms so found, but a film with no such start may have missed as much.", "With hydrogen on the faces, the levels depend on which of several nearly tied arrangements is lowest. In 33 of our first 94 watered films with several forms, those within 0.1 eV of each other differed by over 0.5 eV in the vacuum's step, and by up to 1.9 eV, or 30% of an ionisation energy.", "In PBEsol, Quantum ESPRESSO's energies for each area differ from VASP's by 1.1% on average, in 82 of our bare films.", "On average over the 348 of our bare HfO2 films that had both, one-shot HSE06 differs from self-consistent HSE06 by 0.3% in the energy for each area, +0.05 eV (+0.6%) in the ionisation energy and +0.13 eV (+2.5%) in the gap.", "Another code, our DFT code, with its own PAW files, puts the polar, antipolar and tetragonal crystals' r²SCAN+rVV10 energies over the monoclinic's within 2.1 meV per cation of VASP's, and within 3.5%."], "thickness_at_the_crystal's_density_nm": 1.76, "r²SCAN+rVV10_phase": "Of the 162 bonds that its middle has as cut, it has broken 0, and it has made 0 new. As vectors they lie 0.03 Å from the crystal's. The coordination there is 6.8. So it keeps its phase.", "energies": {"about": "The film's energy over that of its crystal and the gases, for the area of its two faces, so it's their mean. The cell takes up 2 H2O, as free molecules at 0 K.", "surface_energy_J_per_m2": {"r²SCAN+rVV10": 1.28, "r²SCAN": 1.058, "PBEsol": 0.995, "LDA": 1.166, "one-shot HSE06": 0.972, "spread_as_percent_of_the_main_value": 24}, "the_compound's_usual_phase": "monoclinic (P2₁/c)", "the_film's_energy_over_that_phase's_crystal_and_the_gases_meV_per_cation": {"r²SCAN+rVV10": 343.9, "r²SCAN": 308.9, "PBEsol": 292.5, "LDA": 320.9, "one-shot HSE06": 298.9}, "its_own_crystal's_part_of_that_meV_per_cation": {"r²SCAN+rVV10": 44.8, "r²SCAN": 61.7, "PBEsol": 60.0, "LDA": 48.6, "one-shot HSE06": 71.9}, "energy_of_the_change_from_the_bare_film_eV": {"for": "each pair of charges", "r²SCAN+rVV10": -2.931, "r²SCAN": -2.689, "PBEsol": -2.598, "LDA": -3.046, "one-shot HSE06": -2.346, "methods_agree_on_the_sign": "yes"}}, "r²SCAN+rVV10_stress": {"about": "The film's stress beyond its crystal's, as the mean of its two faces. It's positive where a face would shrink, and x is along the cell's first axis.", "surface_stress_N_per_m": {"xx": 4.94, "yy": 3.47, "xy": -0.45}}, "r²SCAN+rVV10_polarisation": {"the_crystal's_bound_charge_by_formal_charges": "1.82 e on each face of the cell (33 μC/cm²), positive on the bottom", "opposite_charge_of_the_moved_ions_e": 2, "cations'_mean_shift_against_the_anions_along_x_y_and_the_normal_A": {"in_the_crystal": [0.204, -0.114, -0.168], "in_the_film's_middle": [0.204, -0.117, -0.181]}, "about_that_shift": "The film's is the crystal's, plus the mean change in each middle cation's offset from the centre of the 8 anions that are its nearest in the unstrained crystal.", "that_shift_in_the_middle_along_the_crystal's_as_percent_of_it": 103}, "levels_eV": {"the_top's_vacuum_over_the_bottom's": {"r²SCAN+rVV10": -0.37, "r²SCAN": -0.37, "PBEsol": -0.33, "LDA": -0.31}, "about_the_edges": "Against the vacuum beside each face. The film's own edges are its last filled and first empty levels, wherever in the film they lie. The crystal's edges are those of the bulk, placed by the mean potential at the middle layers' cations, so they leave out surface states and confinement.", "the_film's_own_edges": {"r²SCAN+rVV10": {"top": {"ionisation_energy": 6.14, "electron_affinity": 1.58}, "bottom": {"ionisation_energy": 6.51, "electron_affinity": 1.95}, "gap": 4.56}, "one-shot HSE06": {"top": {"ionisation_energy": 6.89, "electron_affinity": 1.14}, "bottom": {"ionisation_energy": 7.26, "electron_affinity": 1.51}, "gap": 5.75}}, "the_crystal's_edges": {"r²SCAN+rVV10": {"top": {"ionisation_energy": 6.49, "electron_affinity": 1.52}, "bottom": {"ionisation_energy": 6.86, "electron_affinity": 1.89}, "gap": 4.98}, "one-shot HSE06": {"top": {"ionisation_energy": 7.25, "electron_affinity": 1.02}, "bottom": {"ionisation_energy": 7.62, "electron_affinity": 1.39}, "gap": 6.23}}, "change_in_the_crystal's_ionisation_energy_from_the_bare_film_as_the_faces'_mean": {"r²SCAN+rVV10": -0.73, "one-shot HSE06": -0.73, "methods_agree_on_the_sign": "yes"}}, "r²SCAN+rVV10_structure": {"about": "Coordinations are Hoppe's effective ones, with their weighted bond lengths. An anion's charge is Bader's, with its hydrogens'. A face's anions are those down to 1.2 Å under its outer layer of cations.", "space_group_within_0.05_A": "P1", "its_cut_leaves_two_like_faces": false, "the_crystal": {"coordination": 6.8, "bond_A": 2.131, "bader_charge_e": 2.67, "anions": ["8 O on 3 cations at 2.10 Å, -1.32 e", "8 O on 4 cations at 2.17 Å, -1.34 e"]}, "layers_of_cations_from_the_top": {"coordination": [5.9, 6.8, 6.8, 6.8, 6.8, 6.1], "bond_A": [2.11, 2.13, 2.131, 2.132, 2.131, 2.138], "bader_charge_e": [2.64, 2.67, 2.66, 2.67, 2.66, 2.65]}, "spacings_between_them_A": [2.927, 2.943, 2.937, 2.934, 2.931], "their_changes_from_the_crystal's_percent": [-0.4, 0.1, -0.1, -0.1, -0.3], "each_face's_anions_and_any_foreign_ones_inside": {"top": ["2 O on 2 cations at 2.00 Å, -1.28 e", "8 O on 3 cations at 2.14 Å, -1.33 e", "4 O on 4 cations at 2.17 Å, -1.33 e", "2 OH on 2 cations at 2.19 Å, -0.70 e"], "bottom": ["2 O on 2 cations at 2.02 Å, -1.29 e", "8 O on 3 cations at 2.17 Å, -1.33 e", "4 O on 4 cations at 2.18 Å, -1.34 e", "2 OH on 2 cations at 2.22 Å, -0.69 e"]}, "cell_A": [[7.108, 0.0, 0.0], [7.075, 12.638, 0.0], [0.0, 0.0, 32.9]], "fractional_positions": {"H": "0.6303 0.3105 0.7867; 0.6303 0.8105 0.7867; 0.9005 0.3001 0.2139; 0.3789 0.9096 0.2133", "O": "0.5831 0.2875 0.7634; 0.5831 0.7875 0.7634; 0.0737 0.1407 0.7525; 0.0738 0.6407 0.7525; 0.6474 0.0879 0.7457; 0.6474 0.5879 0.7456; 0.1292 0.3259 0.7441; 0.1293 0.8258 0.7441; 0.4802 0.4773 0.7316; 0.4801 0.9774 0.7316; 0.0069 0.0009 0.7070; 0.0070 0.5009 0.7070; 0.4693 0.2486 0.6970; 0.4693 0.7486 0.6969; 0.8438 0.2932 0.6958; 0.8438 0.7932 0.6958; 0.2677 0.1330 0.6721; 0.2676 0.6330 0.6721; 0.7349 0.9829 0.6626; 0.7351 0.4828 0.6626; 0.3266 0.4294 0.6594; 0.3264 0.9295 0.6593; 0.8101 0.1547 0.6554; 0.8102 0.6547 0.6554; 0.1397 0.8269 0.6403; 0.1398 0.3268 0.6403; 0.6674 0.3396 0.6178; 0.6672 0.8397 0.6178; 0.1320 0.0879 0.6083; 0.1322 0.5878 0.6083; 0.5129 0.6334 0.6058; 0.5128 0.1334 0.6058; 0.9210 0.9750 0.5821; 0.9216 0.4750 0.5821; 0.3887 0.3288 0.5744; 0.3884 0.8287 0.5743; 0.9876 0.7707 0.5707; 0.9877 0.2708 0.5706; 0.4705 0.4972 0.5656; 0.4699 0.9973 0.5655; 0.7993 0.1685 0.5510; 0.7995 0.6685 0.5510; 0.3284 0.1814 0.5284; 0.3286 0.6811 0.5284; 0.7913 0.4278 0.5185; 0.7909 0.9278 0.5184; 0.1674 0.9771 0.5166; 0.1695 0.4768 0.5166; 0.5794 0.3158 0.4932; 0.5794 0.8162 0.4932; 0.0466 0.6724 0.4851; 0.0471 0.1715 0.4850; 0.6493 0.6119 0.4813; 0.6486 0.1119 0.4813; 0.1314 0.3390 0.4763; 0.1298 0.8391 0.4763; 0.4576 0.0108 0.4627; 0.4593 0.5106 0.4618; 0.9903 0.5238 0.4395; 0.9867 0.0233 0.4390; 0.4518 0.7689 0.4296; 0.4520 0.2688 0.4288; 0.8267 0.3193 0.4275; 0.8219 0.8200 0.4265; 0.2382 0.1557 0.4039; 0.2377 0.6581 0.4036; 0.7078 0.5153 0.3964; 0.6996 0.0150 0.3961; 0.3113 0.9534 0.3924; 0.3140 0.4529 0.3922; 0.7899 0.1810 0.3869; 0.7915 0.6816 0.3864; 0.1153 0.8525 0.3758; 0.1208 0.3528 0.3742; 0.6527 0.3674 0.3500; 0.6464 0.8645 0.3468; 0.1128 0.6109 0.3393; 0.1056 0.1113 0.3388; 0.4743 0.1613 0.3376; 0.4883 0.6618 0.3372; 0.8755 0.9958 0.3179; 0.8958 0.5053 0.3159; 0.3386 0.8639 0.3109; 0.3589 0.3638 0.3080; 0.9764 0.2979 0.3061; 0.9776 0.7912 0.3019; 0.4542 0.5215 0.2988; 0.4342 0.0264 0.2953; 0.7405 0.2052 0.2914; 0.7748 0.6970 0.2727; 0.3059 0.2119 0.2570; 0.3069 0.6970 0.2553; 0.0367 0.0341 0.2528; 0.7750 0.4593 0.2514; 0.7682 0.9450 0.2502; 0.1490 0.5019 0.2485; 0.4131 0.8649 0.2368; 0.8612 0.2634 0.2336", "Hf": "0.3179 0.1561 0.7298; 0.3179 0.6562 0.7297; 0.3229 0.3932 0.7226; 0.3228 0.8932 0.7225; 0.8098 0.1661 0.7223; 0.8098 0.6662 0.7222; 0.8085 0.4315 0.7209; 0.8084 0.9315 0.7209; 0.0019 0.4954 0.6388; 0.0017 0.9954 0.6387; 0.9860 0.2400 0.6375; 0.9859 0.7400 0.6374; 0.4812 0.2649 0.6336; 0.4810 0.7651 0.6336; 0.4670 0.5109 0.6298; 0.4668 0.0109 0.6297; 0.6622 0.3353 0.5502; 0.6620 0.8355 0.5501; 0.6501 0.5800 0.5466; 0.6501 0.0797 0.5464; 0.1382 0.6088 0.5442; 0.1381 0.1091 0.5441; 0.1283 0.3522 0.5410; 0.1272 0.8522 0.5410; 0.3216 0.6774 0.4607; 0.3223 0.1771 0.4606; 0.3087 0.9222 0.4578; 0.3120 0.4207 0.4575; 0.8004 0.4503 0.4552; 0.7976 0.9498 0.4546; 0.7864 0.1941 0.4515; 0.7873 0.6948 0.4514; 0.9862 0.5186 0.3724; 0.9793 0.0186 0.3716; 0.9737 0.2628 0.3693; 0.9686 0.7651 0.3671; 0.4549 0.7930 0.3664; 0.4631 0.2910 0.3643; 0.4502 0.5360 0.3633; 0.4439 0.0356 0.3612; 0.6602 0.3617 0.2841; 0.6357 0.8646 0.2809; 0.6271 0.1017 0.2799; 0.6199 0.6069 0.2790; 0.1282 0.6288 0.2777; 0.0960 0.1448 0.2761; 0.1055 0.3869 0.2739; 0.1061 0.8866 0.2714"}}, "run_times": ["a crystal's r²SCAN+rVV10 relaxation in VASP, with steps from PET-MAD (12 atoms): 430 s on 8 vCPUs (AMD EPYC).", "a search of the faces with the learned potential PET-MAD, 5 runs (72 to 150 atoms): 297 to 1,471 s each on 16 vCPUs (AMD EPYC, Intel Xeon).", "a film's r²SCAN+rVV10 relaxation in VASP, with steps from PET-MAD, 4 runs (150 atoms): 1,611 to 2,963 s each on 32 vCPUs (AMD EPYC, Intel Xeon).", "relaxations with the learned potential PET-MAD, 2 runs (72 to 150 atoms): 66 to 74 s each on 8 vCPUs (AMD EPYC).", "a film's single points in VASP, in r²SCAN+rVV10, r²SCAN, PBEsol and the LDA, with Bader's charges by critic2 (150 atoms): 3,273 s on 32 vCPUs (AMD EPYC).", "a film's one-shot HSE06 single point in VASP, after one in r²SCAN+rVV10, 2 runs (72 to 150 atoms): 928 to 6,722 s each on 32 vCPUs (AMD EPYC, Intel Xeon).", "a crystal's single points in VASP, in r²SCAN+rVV10, r²SCAN, PBEsol and the LDA, with Bader's charges by critic2, 3 runs (12 to 24 atoms): 207 to 483 s each on 8 vCPUs (AMD EPYC).", "a crystal's one-shot HSE06 single point in VASP, after one in r²SCAN+rVV10 (24 atoms): 348 s on 16 vCPUs (AMD EPYC).", "a crystal's one-shot HSE06 single point in VASP, after one in r²SCAN+rVV10, 3 runs (12 atoms): 124 to 188 s each on 8 vCPUs (AMD EPYC).", "a crystal's r²SCAN+rVV10 relaxation in VASP, with steps from PET-MAD (12 atoms): 473 s on 16 vCPUs (AMD EPYC).", "a crystal's single points in VASP, in r²SCAN+rVV10, r²SCAN, PBEsol and the LDA, with Bader's charges by critic2 (12 atoms): 176 s on 16 vCPUs (AMD EPYC).", "a film's r²SCAN+rVV10 relaxation in VASP, with steps from PET-MAD, 2 runs (72 atoms): 784 to 1,437 s each on 16 vCPUs (AMD EPYC, Intel Xeon).", "a film's single points in VASP, in r²SCAN+rVV10, r²SCAN, PBEsol and the LDA, with Bader's charges by critic2 (72 atoms): 1,280 s on 16 vCPUs (Intel Xeon).", "a molecule's r²SCAN+rVV10 relaxation in VASP, and its single points in the other functionals (3 atoms): 457 s on 16 vCPUs (AMD EPYC)."]}